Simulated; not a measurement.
{"series": "Films of Cu2ZrAl (Heusler) with diffuse faces", "what_changes": "the face and the current's direction", "about": "These values are gathered from the members' own records, and the series may have further members that aren't given here. A pair of members is compared in the methods that have both. The methods disagree on it if two put it in opposite orders, each by more than any stated margin, and it's otherwise too close to tell if one is within that margin. Signs are counted likewise. A percentage is null where the mean size is within the margin. Agreement between methods doesn't show that they're right.", "quantities": [{"quantity": "the resistivity at 10 nm and 295 K, in µΩ cm", "methods_and_checks": ["Plane-wave PAW DFT, on perfect crystals, each at its functional's own 0 K lattice. Each film or square line is a flawless single crystal at 295 K, with the bulk's bands, and with walls that are assumed to scatter every electron diffusely. Grain boundaries, liners, surface states and confinement are left out, so the narrowest widths only show that model's limit. It's solved in the relaxation-time approximation, in which each state takes the transport time of the nearest patch of the Fermi surface in the bulk's full Boltzmann solution for scattering by phonons. A mean is over 192 evenly spread orientations, as for long grains in series. This model passed its lab check on elemental metals' films. With diffuse faces the main method differed from 16 measured rises in resistivity of thin single-crystal films, of 6 elemental metals and nearly all from one laboratory, by 39% on average (12 too low), where our limit for passing is 50%, and gave about half of the one magnet's. It differed from 12 less certain values by a factor of 1.5 on average. An earlier study of this model missed a stricter limit on more films. Lines are unchecked. No compound has a firm check. The indices count a conventional cell whose a, b and c are 6.20, 6.20 and 6.20 Å."], "members": [{"member": "(001), with the current along [110]", "r²SCAN": 21.5, "PBEsol": 22.0, "RPBE": 22.4, "r²SCAN with spin–orbit coupling": 21.6}, {"member": "(001), with the current at right angles to [110]", "r²SCAN": 21.5, "PBEsol": 22.0, "RPBE": 22.4, "r²SCAN with spin–orbit coupling": 21.6}, {"member": "(110), with the current along [1-10]", "r²SCAN": 23.7, "PBEsol": 24.1, "RPBE": 24.7, "r²SCAN with spin–orbit coupling": 23.8}, {"member": "(110), with the current at right angles to [1-10]", "r²SCAN": 21.1, "PBEsol": 21.7, "RPBE": 22.0, "r²SCAN with spin–orbit coupling": 21.2}, {"member": "(111), with the current along [10-1]", "r²SCAN": 23.8, "PBEsol": 24.1, "RPBE": 24.7, "r²SCAN with spin–orbit coupling": 23.8}, {"member": "(111), with the current at right angles to [10-1]", "r²SCAN": 23.8, "PBEsol": 24.1, "RPBE": 24.7, "r²SCAN with spin–orbit coupling": 23.8}], "agreement": {"margin": 0.2, "all methods": {"on_each_member's_sign": {"agree": 6, "disagree": 0}, "on_each_pair's_order": {"agree": 11, "disagree": 0, "too_close_to_tell": 4}}, "PBEsol against r²SCAN": {"on_each_member's_sign": {"agree": 6, "disagree": 0}, "on_each_pair's_order": {"agree": 11, "disagree": 0, "too_close_to_tell": 4}, "mean_difference": 0.433, "mean_absolute_difference_as_percent_of_the_mean_size": 1.9, "mean_absolute_difference_in_changes_between_members_as_percent_of_their_mean_size": 9.7}, "RPBE against r²SCAN": {"on_each_member's_sign": {"agree": 6, "disagree": 0}, "on_each_pair's_order": {"agree": 11, "disagree": 0, "too_close_to_tell": 4}, "mean_difference": 0.917, "mean_absolute_difference_as_percent_of_the_mean_size": 4.1, "mean_absolute_difference_in_changes_between_members_as_percent_of_their_mean_size": 2.2}, "r²SCAN with spin–orbit coupling against r²SCAN": {"on_each_member's_sign": {"agree": 6, "disagree": 0}, "on_each_pair's_order": {"agree": 11, "disagree": 0, "too_close_to_tell": 4}, "mean_difference": 0.0667, "mean_absolute_difference_as_percent_of_the_mean_size": 0.3, "mean_absolute_difference_in_changes_between_members_as_percent_of_their_mean_size": 3.5}}}]}